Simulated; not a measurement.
{"formula": "CaAgSb", "space_group": "P6_3mc", "property": "surface energy and band edges", "of": {"face": "(0 0 0 1)", "terminations": ["half a plane of Ca, with Ag at 1.47 Å beneath it as cut", "half a plane of Ca, with Sb at 1.64 Å beneath it as cut"]}, "method": {"name": "r²SCAN+rVV10 on a slab", "program": "dft"}, "notes": ["The cut leaves half of one plane on each side, and a face that ends in a whole plane can have very different values.", "The slab's two sides differ, so its energy and stress are their means, and any pair of numbers is in the order of the terminations.", "The slab is bare and stoichiometric. A learned potential (PET-OMat) chose its cut.", "The values leave out spin–orbit coupling.", "The remaining notes are on the crystal's structure and ground state.", "With spin–orbit coupling a gap in r²SCAN+rVV10 is usually too narrow, so it needn't be nearer the real one than the gap without."], "caution": "Some of these results are doubtful; see the notes after them.", "values": {"mean_surface_energy_J_per_m2": null, "ionisation_energy_eV": null, "electron_affinity_eV": null}, "structure": {"cell": {"a": 4.718, "c": 7.642}, "sites": [["Ca", "2a", 0, 0, 0], ["Ag", "2b", "1/3", "2/3", 0.1928], ["Sb", "2b", "1/3", "2/3", 0.7847]], "relaxed_in": "r²SCAN+rVV10", "starting_structure": "a calculated one from the Open Quantum Materials Database", "slab": {"atoms": 36, "thickness_A": 22.9, "surface_cell": {"a": 4.72, "b": 8.17, "gamma": 90.0}}}, "ground_state": {"method": "r²SCAN+rVV10", "program": "dft", "energy_above_hull_meV_per_atom": 6, "magnetic_order": "none"}, "notes_on_the_results": {"notes": ["As cut, the slab seems to have an electric field inside, from a polar cut or from charge that passes between its sides, and it wasn't relaxed. Another termination of this face needn't have one. Such a field tilts a slab's levels, and makes its energy depend on its thickness. So its figures are unreliable, and none is given as a value.", "The cut breaks 15.6 Ca–Sb (3.18 to 3.49 Å) and 5.2 Ag–Sb (3.12 Å) bonds per nm², besides 15.6 Ca–Ag (3.10 to 3.60 Å) and 5.2 Ca–Ca (3.82 Å) contacts, for the two new faces together.", "The remaining notes are on the crystal's structure and ground state.", "The crystal lies 6 meV per atom above another structure of this formula, one built by analogy with a form of CaAgAs, in space group P-62m.", "In r²SCAN+rVV10, a gap as narrow as this crystal's is often half the real one, or less."], "on_the_method": {"known_error": "None applies, since it gives no value."}}, "run_times": {"this_property": ["The learned potential PET-OMat, first guess at the structure, which DFT may not use (6 atoms): 9 s on 4 vCPUs (AMD EPYC).", "The learned potential PET-OMat, screening and relaxations of candidate slabs, 5 runs (at most 128 atoms): from 44 s (1 face) to 3.4 min (12 faces) on 16 vCPUs, summing to 7.0 min.", "r²SCAN+rVV10 single point, 22 runs: from 15 s (18 atoms, 144 k-points, cell with vacuum) to 9.9 min (84 atoms, 30 k-points, cell with vacuum) on 16 vCPUs, summing to 37 min.", "r²SCAN+rVV10 single point, 15 runs: from 4 s (6 atoms, 180 k-points) to 98 s (6 atoms, 1,512 k-points) on 4 vCPUs (AMD EPYC), summing to 6.7 min.", "r²SCAN+rVV10 relaxation in a fixed cell, 9 runs (cell with vacuum): from 22 s (24 atoms, 15 k-points, 6 steps) to 3.4 min (84 atoms, 16 k-points, 2 steps) on 16 vCPUs, summing to 10 min.", "r²SCAN+rVV10 single point with band energies, 4 runs (cell with vacuum): from 60 s (36 atoms, 24 k-points, bands at 22 k-points) to 6.2 min (84 atoms, 30 k-points, bands at 14 k-points) on 16 vCPUs, summing to 12 min.", "r²SCAN+rVV10 single point with band energies (6 atoms, 144 k-points, bands at 1 k-point): 5 s on 4 vCPUs (AMD EPYC).", "HSE06 single point (6 atoms, 144 k-points): 18 s on 16 vCPUs (AMD EPYC).", "HSE06 single point, 3 runs (cell with vacuum): from 48 s (30 atoms, 6 k-points) to 63 s (24 atoms, 12 k-points) on 16 vCPUs (AMD EPYC), summing to 2.8 min.", "Together these used 19 vCPU-hours.", "These runs were for 9 cuts of its faces together."]}}